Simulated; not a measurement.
{"formula": "InSbF4", "space_group": "P2_1/c", "property": "relaxed structure and formation energy", "method": {"name": "r²SCAN+rVV10", "program": "our DFT code", "known_error": "On layered crystals in our tests, it missed measured formation enthalpies by 0.08 eV per atom and volumes by 1.9% on average; but in 131 F-rich crystals, r²SCAN+rVV10, mostly without a U, made every volume smaller than the measured one, by 6% on average. Its competing phases and elements may have used any of our builds. Put on one zero, their energies agreed within 0.13 meV per atom in nine of ten, but about one magnetic run in fifty ended in another state."}, "notes": ["The values with spin–orbit coupling rest on a further run, with no atom moved. All the others leave it out. In our tests on six compounds, our DFT code and VASP differed by 0.01 eV per atom on average in the coupling's effect on the formation energy.", "The hull is built from a list of measured and predicted phases of these elements, in the same method. Most of those were relaxed by a learned potential and then loosely by DFT, which in a few left the potential's cell as it was.", "A label such as F1 counts that element's sites, in the structure's order.", "The formation energy is relative to fcc In, rhombohedral Sb and F₂ molecules.", "Our list of phases has no other structure of this formula, so none was compared.", "The gap of a halide in r²SCAN+rVV10 is typically 25 to 35% too narrow, by our tests."], "structure": {"cell": {"a": 7.058, "b": 6.938, "c": 8.638, "beta": 97.13}, "sites": [["In", "4e", 0.1183, 0.19, 0.4168], ["Sb", "4e", 0.3941, 0.6783, 0.3119], ["F", "4e", 0.113, 0.6173, 0.3154], ["F", "4e", 0.285, 0.5589, 0.7619], ["F", "4e", 0.3375, 0.6277, 0.0886], ["F", "4e", 0.3691, 0.1673, 0.7876]], "relaxed_in": "r²SCAN+rVV10", "before_relaxation": {"source": "a guess, made by putting other elements into another crystal's structure, and relaxing or resizing it with learned potentials", "space_group": "P2_1/c", "cell": {"a": 7.54, "b": 6.884, "c": 8.579, "beta": 98.36}, "sites": [["In", "4e", 0.1355, 0.1753, 0.4091], ["Sb", "4e", 0.3835, 0.6645, 0.3115], ["F", "4e", 0.1236, 0.6062, 0.3181], ["F", "4e", 0.2845, 0.565, 0.7605], ["F", "4e", 0.3294, 0.6303, 0.0833], ["F", "4e", 0.3729, 0.1651, 0.7864]]}}, "values": {"formation_energy_eV_per_atom": -2.28, "energy_above_hull_meV_per_atom": 171, "cohesive_energy_eV_per_atom": 3.78, "band_gap_eV": 3.27, "gap_is_direct": false, "least_direct_gap_eV": 3.34, "density_g_per_cm3": 4.95, "volume_Å3_per_atom": 17.49, "magnetic_order": "none", "formation_energy_with_spin_orbit_eV_per_atom": -2.27, "band_gap_with_spin_orbit_eV": 3.24, "least_direct_gap_with_spin_orbit_eV": 3.31, "dimensions_of_bonding": 2, "is_polar": false, "nearest_neighbours_Å": {"Sb–F": 1.95, "In–F": 2.42}, "neighbours": {"In": "3 F (1 at 2.42, 1 at 2.48 and 1 at 2.56 Å) [InF₃, with angles of 68, 75 and 99°; 1 more F at 2.98 Å]", "Sb": "6 F (5 at 1.95 to 2.41 and 1 at 2.82 Å) [1 more F at 2.93 Å]", "F1": "1 Sb at 2.03 Å and 1 In at 2.48 Å (Sb–F–In 119°)", "F2": "1 Sb at 2.01 Å and 1 In at 2.56 Å (Sb–F–In 134°)", "F3": "2 Sb at 1.95 and 2.82 Å (136° apart)", "F4": "2 Sb at 2.24 and 2.41 Å and 1 In at 2.42 Å"}, "shortest_distances_of_other_pairs_Å": {"In–In": 3.52, "In–Sb": 3.9, "Sb–Sb": 3.98}, "lowest_mixture_of_other_formulas": [{"formula": "InF3", "space_group": "Pnma", "share_of_atoms": 0.667, "formation_energy_eV_per_atom": -2.841, "structure_is_by_analogy": true}, {"formula": "SbF3", "space_group": "Ama2", "share_of_atoms": 0.222, "formation_energy_eV_per_atom": -2.51, "structure_is_from": "the Materials Project"}, {"formula": "Sb", "share_of_atoms": 0.111}], "energy_above_that_mixture_meV_per_atom": 171}, "notes_on_the_results": {"notes": ["DFT reaches this structure both by itself and after a learned potential has taken the relaxation's first steps. No distortion of lower symmetry was looked for, except any that an order of spins or orbitals brings, so the crystal may be unstable against one.", "Through its 3 F, In shares corners with 4 Sb. Through its 6 F, Sb shares corners with 4 In and 4 Sb (Sb–F–Sb 117 to 136°).", "The strongest bonds, judged by their lengths, form layers, and the shortest contact between those is Sb–F at 2.82 Å.", "The InF₃ in the mixture lies 9 meV per atom below a measured form, which is in space group R-3c (COD 1535574).", "No moments survive from a start with parallel spins.", "The band gap is indirect, from the zone-boundary point k = (0.5, 0, 0) to a point near k = (0.31, 0, 0.42). The least direct gap lies at a point near k = (0.31, 0, 0.33). Here k is in the reciprocal axes of the conventional cell."]}, "run_times": {"relaxation_and_ground_state": ["The learned potential PET-MAD, first guess at the structure, which DFT may not use (24 atoms): 13 s on 4 vCPUs (AMD EPYC).", "Our DFT code, r²SCAN+rVV10 single point, 2 runs (24 atoms, 24 k-points, spin-polarised): 9 to 11 s each on 16 vCPUs (AMD EPYC).", "Our DFT code, r²SCAN+rVV10 single point (24 atoms, 18 k-points): 12 s on 4 vCPUs (AMD EPYC).", "Our DFT code, r²SCAN+rVV10 relaxation, 4 runs (24 atoms): from 11 s (18 k-points, 7 steps) to 26 s (24 k-points, 13 steps) on 16 vCPUs (AMD EPYC), summing to 65 s.", "Our DFT code, r²SCAN+rVV10 single point with band energies, 2 runs (24 atoms, 24 k-points): 9 s (bands at 26 k-points) and 15 s (bands at 75 k-points) on 16 vCPUs (AMD EPYC).", "Our DFT code, r²SCAN+rVV10+SOC single point with band energies (24 atoms, 18 k-points, bands at 16 k-points): 20 s on 16 vCPUs (AMD EPYC).", "Together these used 36 vCPU-minutes."]}}